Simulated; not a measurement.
{"formula": "Ba2AgZn3In4", "space_group": "P-4m2", "property": "orbital make-up of the electronic states", "method": {"name": "r²SCAN, with Löwdin's projections of the states", "program": "our DFT code", "known_error": "In our tests on 61 crystals, our DFT code and VASP agreed within 0.05 eV on a centre and 1 point on a share nine times in ten, but another choice of orbitals often changes a share by 10 to 60% of itself, and typically moves a centre by 0.1 eV, or by 0.3 for an early metal's d and 0.7 for a metal's p."}, "notes": ["Our DFT code projects the states on free atoms' orbitals, made orthogonal by Löwdin's method, and our own script averages over energy, so counts and shares are approximate.", "A shell's centre is the mean energy of the middle 80% of its filled states, over all its element's atoms, and its marks are the means around their 10% and 90% points. Its count includes its share of the bonds, so a formally empty shell has one too.", "In our tests against measurement (in arXiv:1505.05245 and arXiv:2007.11150), r²SCAN put the d states of Zn and Cd 1.6 to 3.2 eV too high.", "Energies are from the Fermi level, and states are counted down to −12 eV, or −17 for Ba 5p, Zn 3d, In 5s and In 5p. A shell may have gaps between its marks, so its centre is a mean and needn't be a level. Weight in a distant band can pull a mark far out, and the centre too.", "Densities of states are of both spins, and are converged to about 5%, except beside narrow peaks and in dips. Those at the Fermi level are averaged over about 0.1 eV, so beside a steep edge they take in its tail.", "The rest of the states lies in shells that aren't named, such as most elements' outer s, or in no orbital, as between the atoms. Most metals' empty p shells aren't projected on, so their neighbours' counts and shares take in part of that weight.", "The empty d shell of Ba is projected on for the shares, and not for the counts.", "The d shell of Ba is wide enough to take in part of the neighbours' states, so its weight at the Fermi level can be too high.", "These states are calculated without spin–orbit coupling, which would split Ba 5p and In 5p."], "values": {"filled_shells": {"Ba 5p": {"electrons_per_atom": 6.0, "centre_eV": -13.65, "lower_mark_eV": -13.7, "upper_mark_eV": -13.3}, "Ag 4d": {"electrons_per_atom": 9.8, "centre_eV": -4.95, "lower_mark_eV": -5.6, "upper_mark_eV": -4.2}, "Zn 3d": {"electrons_per_atom": 10.0, "centre_eV": -7.34, "lower_mark_eV": -7.5, "upper_mark_eV": -7.1}, "In 5s": {"electrons_per_atom": 1.5, "centre_eV": -5.33, "lower_mark_eV": -7.8, "upper_mark_eV": -1.9}, "In 5p": {"electrons_per_atom": 2.9, "centre_eV": -2.11, "lower_mark_eV": -6.4, "upper_mark_eV": -0.3}}, "states_at_the_fermi_level_per_eV_per_atom": 0.46, "mean_states_per_eV_per_atom_in_ranges_from_the_fermi_level": {"−1.5 to 0 eV": 0.51, "−0.3 to 0 eV": 0.57, "0 to 0.3 eV": 0.44, "0 to 1.5 eV": 0.33}, "shares_at_the_fermi_level_percent": {"In 5p": 53, "Ba 5d": 28, "In 5s": 5, "Ag 4d": 1, "Zn 3d": 1, "the rest": 12}, "states_at_the_fermi_level_per_eV_per_atom_of_its_element": {"Ba 5d": 0.65, "Ag 4d": 0.068, "Zn 3d": 0.01, "In 5s": 0.056, "In 5p": 0.61}}, "structure": {"cell": {"a": 4.767, "c": 11.398}, "sites": [["Ba", "2g", 0, 0.5, 0.2455], ["Ag", "1a", 0, 0, 0], ["Zn", "1b", 0.5, 0.5, 0], ["Zn", "2g", 0, 0.5, 0.6345], ["In", "1c", 0.5, 0.5, 0.5], ["In", "1d", 0, 0, 0.5], ["In", "2g", 0, 0.5, 0.8751]], "relaxed_in": "r²SCAN", "starting_structure": "a calculated one from the Alexandria database"}, "ground_state": {"method": "r²SCAN", "program": "our DFT code", "energy_above_hull_meV_per_atom": 55, "magnetic_order": "none"}, "notes_on_the_results": {"notes": ["Within 1.5 eV of the Fermi level the density of states, per eV and atom and averaged over about 0.1 eV, is highest (0.66) at −0.75 eV. It stays above half of that from −2.12 to +0.68 eV, which reaches beyond those 1.5 eV. Within 1.5 eV of the Fermi level it is lowest (0.15) at +1.40 eV."]}, "run_times": {"this_property": ["Our DFT code, r²SCAN single point with density of states, 2 runs (10 atoms, 192 k-points, 1,176-point k-mesh for the density of states): 38 to 46 s each on 16 vCPUs (AMD EPYC).", "Of these, the runs added for the analysis of the shells (methods run: r²SCAN) used 10 vCPU-minutes.", "Of these, the runs added for the analysis of the Fermi level (methods run: r²SCAN) used 12 vCPU-minutes.", "A calculation may also rest on runs that weren't added for it."]}}